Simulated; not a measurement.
{"formula": "AgGaSeS", "space_group": "I2_12_12_1", "property": "elastic stiffness", "method": {"name": "r²SCAN, from the stresses under strains of about 1% with the atoms relaxed, at 0 K", "program": "dft", "known_error": "In our tests of r²SCAN on semiconductors and insulators without moments, the bulk modulus was typically 6% from the measured one (167 crystals), and the shear modulus 4%, mostly too high (57)."}, "notes": ["The constants are the independent ones, in Voigt's notation, with x along a and y in the plane of a and b.", "The first three moduli are a polycrystal's, as Hill's means of Reuss's and Voigt's bounds, and they give the sound speeds and the Debye temperature. The hydrostatic bulk modulus is a single crystal's, in the limit of zero pressure. The minimum conductivity is Cahill's estimate of what vibrations alone would carry in the same solid fully disordered, at high temperature, and isn't the crystal's.", "An elastically stable crystal can still have unstable vibrations.", "The remaining notes are on the crystal's structure and ground state.", "r²SCAN puts Cu's and Ag's filled d levels too high, so such a compound's gap is typically 0.6 to 1.1 eV too narrow, and can close."], "values": {"bulk_modulus_GPa": 60.7, "shear_modulus_GPa": 16.8, "young_modulus_GPa": 46.1, "poisson_ratio": 0.37, "elastically_stable": true, "elastic_constants_GPa": {"C11": 74.7, "C12": 51.8, "C13": 51.5, "C22": 86.1, "C23": 54.3, "C33": 72.5, "C44": 24.6, "C55": 11.5, "C66": 29.4}, "density_g_per_cm3": 5.19, "hydrostatic_bulk_modulus_GPa": 60.4, "bulk_modulus_bounds_GPa": [60.4, 60.9], "shear_modulus_bounds_GPa": [15.4, 18.1], "universal_anisotropy_index": 0.9, "bulk_over_shear_modulus": 3.62, "young_moduli_along_x_y_z_GPa": [34.3, 40.8, 30.1], "linear_compressibilities_along_x_y_z_per_TPa": [6.32, 3.69, 6.54], "longitudinal_sound_speed_km_per_s": 4.0, "transverse_sound_speed_km_per_s": 1.8, "mean_sound_speed_km_per_s": 2.03, "debye_temperature_K": 212, "minimum_lattice_thermal_conductivity_W_per_m_K": 0.52}, "structure": {"cell": {"a": 5.77, "b": 5.988, "c": 10.69}, "sites": [["Ag", "4c", 0, 0.25, 0.1057], ["Ga", "4c", 0, 0.25, 0.6228], ["Se", "4a", 0.2737, 0, 0.25], ["S", "4b", 0.25, 0.5466, 0]], "relaxed_in": "r²SCAN", "starting_structure": "a calculated one from the Open Quantum Materials Database"}, "ground_state": {"method": "r²SCAN", "program": "dft", "energy_above_hull_meV_per_atom": 4, "magnetic_order": "none"}, "run_times": {"this_property": ["r²SCAN relaxation in a fixed cell for the elastic constants, 6 runs (8 atoms, 5×5×5 k-mesh): from 27 s (8 steps) to 43 s (6 steps) on 16 vCPUs, summing to 3.4 min.", "r²SCAN relaxation in a fixed cell for the elastic constants (8 atoms, 5×5×5 k-mesh, 3 steps): 28 s on 4 vCPUs (AMD EPYC).", "Together these used 56 vCPU-minutes."]}}